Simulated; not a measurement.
{"formula": "Nd3Te4", "space_group": "I-43d", "property": "the f ion's valence, multiplet and levels, and the gap that they leave", "method": {"name": "the Hubbard-I limit, starting from the crystal as relaxed in r²SCAN+rVV10", "program": "Elk 10.2.4; Quantum ESPRESSO 7.5 for the free ion's tabulated level and orbital", "run_in": "PBEsol", "as_run": ["Hubbard-I limit, from all-electron PBEsol without spin in Elk, with Nd's 4f electrons held in its core. The model omits their mixing with the bands, and their crystal field. The count is changed on every Nd at once, so a dilute one's levels may differ."], "by_quantity": ["band gap: PBEsol with Hubbard-I f levels", "effective moment of the f ion: the free ion's multiplets, at 300 K", "position of the lowest empty 4f level, valence of the f ion: Hubbard-I limit"], "in_general": "All-electron PBEsol holds the f electrons in the core. Half an electron more or fewer gives the energy to gain or lose one. The free ion's multiplets are added, scaled to the lanthanides' measured spectra and ionisation energies (NIST). Mixing, crystal field and relaxation are left out. The loss energy is within 0.4 eV of EuO's and Ce₂O₃'s measured gaps, the gain energy 1 eV under Eu₂O₃'s (arXiv:1203.6771, cond-mat/0503667). Elk gives the crystal's levels, Quantum ESPRESSO the free ion's level and orbital, and TRIQS its multiplets. Our own scripts integrate the orbital's repulsion, add these up and choose the valence.", "caveats": ["The f level, and any gap that it sets, moves by about 0.3 eV with the size of the sphere in which the f electrons are held.", "Our PAW files hold the 4f electrons of Nd in the core, as those of a trivalent ion, so its 4f moments and levels are left out unless a method treats that shell by name."]}, "notes": ["Hubbard-I limit, from all-electron PBEsol without spin in Elk, with Nd's 4f electrons held in its core. The model omits their mixing with the bands, and their crystal field. The count is changed on every Nd at once, so a dilute one's levels may differ."], "structure": {"cell": {"a": 9.501}, "sites": [["Nd", "12a", 0.375, 0, 0.25], ["Te", "16c", 0.0743, 0.0743, 0.0743]], "relaxed_in": "r²SCAN+rVV10", "starting_structure": "a measured one from the Crystallography Open Database"}, "values": {"f_ion's_valence_in_the_Hubbard-I_limit": 3, "energy_to_lift_an_f_electron_into_the_empty_bands_in_the_Hubbard-I_limit_in_eV": 6.0, "energy_to_bring_an_electron_from_the_filled_bands_into_the_f_shell_in_the_Hubbard-I_limit_in_eV": 0.4, "gap_in_the_Hubbard-I_limit_where_it_is_zero_or_a_4f_level_sets_it_in_eV": 0, "PBEsol_gap_of_the_bands_other_than_f_at_the_valence_in_the_Hubbard-I_limit_in_eV": 0, "free_f_ion's_effective_moment_at_300_K_in_μB": 3.7}, "notes_on_the_results": {"notes": ["Nd is trivalent here, with three 4f electrons. For each Nd, it would cost 6.0 eV to lift one into the empty bands and 0.4 eV to bring one in from the filled bands.", "With trivalent Nd, the other bands are metallic in PBEsol, and the 4f levels lie those distances below and above the Fermi level.", "Before rounding, the two costs add up to 6.4 eV. Of that, +0.8 eV comes from Hund's rules and spin–orbit coupling. The other 5.6 eV is mostly the screened repulsion U between evenly spread 4f electrons, and partly the Fermi level's shift as the other bands fill or empty.", "The free ion's ground multiplet is ⁴I9/2, with g = 0.73 and a saturated moment of 3.3 μB, and the next lies 236 meV higher. Its effective moment at 300 K is 3.7 μB.", "Leaving the ion in an excited multiplet gives further strong peaks, which cost up to 1.9 eV more in inverse photoemission (for the strongest peak)."]}, "run_times": {"this_calculation": ["Elk, PBEsol all-electron ground state with f electrons in the core, 3 runs (14 atoms): 2.6 min each on 16 vCPUs, summing to 7.8 min."]}}